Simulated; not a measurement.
{"property": "binding energies and charge levels of a defect pair", "host": "wurtzite GaN", "formula": "GaN", "space_group": "P6_3mc", "defect": "Mn on a site of Ga next to an interstitial H", "symbol": "Mn_Ga–H_i", "method": "The defects' values and the gaps are calculated by DFT, and not measured. The main ones are the hybrid HSE06's, with r²SCAN's beside them where those were obtained. The program is the DFT code, a plane-wave PAW code, at 420 eV, with one mean-value k-point in each supercell. In every functional the cell is held at r²SCAN's lattice, and the host's sites and the distances between them are r²SCAN's. At each charge r²SCAN relaxed many starts in the small cell (sites, bonds made or broken, spins and random moves), and the best of those in the main cell. HSE06 then relaxed the best few at the charges that might be stable, with further starts where a carrier might settle on one atom. Charged cells have Kumagai and Oba's correction (Phys. Rev. B 89, 195205), by our own code, with the static permittivity. Band edges are the perfect crystal's in the same functional, a hybrid's from a coarse mesh plus r²SCAN's change to a fine one, and they aren't shifted to the measured gap. As a check of the size, r²SCAN's lowest structures were relaxed again in the large cell. There is no spin–orbit coupling, dispersion term or vibrational energy. Each run's spin is collinear and fixed. Open shells with no net spin were tried only on dangling bonds in a covalent crystal, or where some moments had turned over by themselves. Holes on separate anions were mostly tried only with parallel spins, so their net spin is undecided.", "known_error": "Against 60 measured levels of pairs, most of them in Si and none a deep one in an oxide, this method's HSE06 missed by 0.09 eV on average and by at most 0.42, so close levels or spins may be in the wrong order, and 14 of the 60 came out metastable or at or beyond a band's edge. Against 18 measured binding energies HSE06 missed by 0.21 eV on average and by at most 0.74, nearly always binding too strongly. Other functionals' values weren't checked against measurements. Levels in wide-gap oxides and nitrides are probably less sure, since they move with the share of exact exchange. The large cell moved about 95% of r²SCAN's levels and bindings by 0.09 eV or less, though it tends to move a layered host's further. Searching 61 defects again, with three times the random moves, found a lower state in HSE06 for 5 of them, by 0.2 to 0.5 eV, and at 7 of 183 stable charges.", "definitions": "The two parts are nearest neighbours of their kinds of site, and an interstitial lies beside its partner or on an atom beside it. A binding energy is the separate parts' energy less the pair's, so it's positive where they attract. At a fixed charge the parts share it in the cheapest way that their counted states allow, which may leave a hole (h⁺) or an electron (e⁻) to the crystal. At a given Fermi level each has its own stable charge, and electrons come and go at that level. A neutral defect is the lowest of its neutral state and its charged ones with their carriers given to the crystal, at the band's edge or self-trapped. Each charge has the lowest sites, shape and spin that were found for it, so a level may join states on unlike sites. Levels are thermodynamic. Stable charges, structures and unlabelled values are HSE06's. A level at or just beyond an edge is of a localised state, and may lie inside the real gap, above all where HSE06's is too narrow. Another functional's values are for the same charges, from its own valence band, and may lie outside its own gap. They're left out where no such state was obtained in it, or its lowest isn't counted. A state isn't counted if a carrier has over 30% of its weight spread on the far half of the atoms, so shallow, hydrogen-like levels are missing, and such a donor or acceptor shows as charged across the gap. Nor is one in which the host breaks down at an extreme charge, by joining its anions with more holes than the parts bring or by further atoms leaving their sites, though most that have a milder charge's shape do count, as do most pairs with v_O at +2. Such states weren't searched in full. A state's energy is its cell's less the perfect cell's, with its electrons exchanged at the valence band's top and no reservoir for its atoms. Its nearest atoms are in Å from its middle. An atom's moment is the spin in its share of the cell, which can be a neighbour's dangling bond's. A small v is a vacancy.", "notes_with_values_in_HSE06_unless_they_name_another_method": [], "band_gap_eV": {"HSE06": 3.2, "r2SCAN": 2.35}, "binding_energies": {"at_fixed_charge": [{"reaction": "Mn_Ga(+1) + H_i(+1) → Mn_Ga–H_i(+2)", "binding_eV": {"HSE06": -0.05, "r2SCAN": -0.04, "r2SCAN_in_the_large_cell": 0.01}}, {"reaction": "Mn_Ga(0) + H_i(+1) → Mn_Ga–H_i(+1)", "binding_eV": {"HSE06": 0.58, "r2SCAN": 0.64, "r2SCAN_in_the_large_cell": 0.65}}, {"reaction": "Mn_Ga(-1) + H_i(+1) → Mn_Ga–H_i(0)", "binding_eV": {"HSE06": 1.1, "r2SCAN": 1.14, "r2SCAN_in_the_large_cell": 1.14}}], "by_fermi_level_in_HSE06": [{"fermi_level": "the valence band's top", "reaction": "Mn_Ga(+2) + H_i(+1) + e⁻ → Mn_Ga–H_i(+2)", "binding_eV": {"HSE06": -0.49}}, {"fermi_level": "mid-gap", "reaction": "Mn_Ga(0) + H_i(+1) + e⁻ → Mn_Ga–H_i(0)", "binding_eV": {"HSE06": 1.1}}, {"fermi_level": "the conduction band's bottom", "reaction": "Mn_Ga(-1) + H_i(-1) → Mn_Ga–H_i(0) + 2 e⁻", "binding_eV": {"HSE06": 0.37}}], "between_neutral_defects_in_HSE06": {"binding_eV": {"HSE06": 2.7}, "with_their_carriers_in_the_crystal": ["H_i(+1)"]}}, "stable_charges_in_HSE06": [2, 1, 0], "charge_transition_levels": [{"transition": "(+2/+1)", "above_valence_band_eV": {"HSE06": 0.22, "r2SCAN": 0.13, "r2SCAN_in_the_large_cell": 0.16}, "below_conduction_band_in_HSE06_eV": 2.97}, {"transition": "(+1/0)", "above_valence_band_eV": {"HSE06": 1.08, "r2SCAN": 0.92, "r2SCAN_in_the_large_cell": 0.92}, "below_conduction_band_in_HSE06_eV": 2.11}], "levels_at_or_just_beyond_an_edge_in_HSE06": [{"transition": "(0/-1)", "above_valence_band_eV": {"HSE06": 3.25, "r2SCAN": 2.35, "r2SCAN_in_the_large_cell": 2.35}, "below_conduction_band_in_HSE06_eV": -0.05}], "parts_alone": {"Mn_Ga": {"stable_charges_in_HSE06": [2, 1, 0, -1], "charge_transition_levels": [{"transition": "(+2/+1)", "above_valence_band_eV": {"HSE06": 0.44, "r2SCAN": 0.38, "r2SCAN_in_the_large_cell": 0.4}, "below_conduction_band_in_HSE06_eV": 2.76}, {"transition": "(+1/0)", "above_valence_band_eV": {"HSE06": 0.86, "r2SCAN": 0.81, "r2SCAN_in_the_large_cell": 0.8}, "below_conduction_band_in_HSE06_eV": 2.34}, {"transition": "(0/-1)", "above_valence_band_eV": {"HSE06": 1.6, "r2SCAN": 1.42, "r2SCAN_in_the_large_cell": 1.41}, "below_conduction_band_in_HSE06_eV": 1.6}]}, "H_i": {"stable_charges_in_HSE06": [1, -1], "charge_transition_levels": [{"transition": "(+1/-1)", "above_valence_band_eV": {"HSE06": 2.83, "r2SCAN": 2.22, "r2SCAN_in_the_large_cell": 2.22}, "below_conduction_band_in_HSE06_eV": 0.37}], "levels_of_metastable_charges_between": [{"transition": "(0/-1)", "above_valence_band_eV": {"HSE06": 2.01, "r2SCAN": 1.48}, "below_conduction_band_in_HSE06_eV": 1.18}]}}, "states": [{"method": "HSE06", "charge": 3, "stable_for_fermi_levels_eV": null, "net_spin_μB": 2, "structure": "One H lies between the sites, with 1 N at 1.03 Å. One Mn lies on a 4-fold site of Ga, with 4 N at 1.80 to 1.82 Å. Those two atoms are 2.80 Å apart. Its largest moments, in μB, are 2.20 on Mn.", "energy_eV": {"HSE06": -129.903}, "of_which_Kumagai_Oba_correction_eV": 1.498}, {"method": "HSE06", "charge": 2, "stable_for_fermi_levels_eV": [0.0, 0.22], "net_spin_μB": 3, "structure": "One Mn lies 0.81 Å from a 4-fold site of Ga, with 4 N at 1.80 to 2.36 Å, 1 H at 1.99 Å and 3 Ga at 2.72 Å. One H lies between the sites, with 1 N at 1.01 Å. Those two atoms are 1.99 Å apart. Its largest moments, in μB, are 3.02 on Mn.", "energy_eV": {"HSE06": -130.266}, "of_which_Kumagai_Oba_correction_eV": 0.697, "nearest_atoms": ["Mn 0.00 0.00 -0.99", "H 0.00 0.00 0.99", "N 0.00 0.00 2.00", "N 0.00 1.80 -0.89", "N -1.57 -0.90 -0.89", "N 1.56 -0.90 -0.89", "N 0.00 0.00 -3.35", "Ga 0.00 1.89 2.47", "Ga 1.64 -0.94 2.47", "Ga -1.64 -0.94 2.47", "Ga 1.67 -0.96 -2.91", "Ga 0.00 1.93 -2.91", "Ga -1.67 -0.96 -2.91"], "next_state_found": {"method": "HSE06", "higher_by_eV": {"HSE06": 0.14}, "net_spin_μB": 3, "structure": "One H lies between the sites, with 1 N at 1.03 Å. One Mn lies on a 4-fold site of Ga, with 4 N at 1.85 to 2.13 Å. Those two atoms are 3.16 Å apart. Its largest moments, in μB, are 3.20 on Mn, -0.10 on N, -0.10 on N and -0.10 on N."}}, {"method": "HSE06", "charge": 1, "stable_for_fermi_levels_eV": [0.22, 1.08], "net_spin_μB": 4, "structure": "One Mn lies 0.74 Å from a 4-fold site of Ga, with 4 N at 1.88 to 2.43 Å, 1 H at 1.94 Å and 2 Ga at 2.72 Å. One H lies between the sites, with 1 N at 1.01 Å. Those two atoms are 1.94 Å apart. Its largest moments, in μB, are 3.67 on Mn.", "energy_eV": {"HSE06": -130.043}, "of_which_Kumagai_Oba_correction_eV": 0.191, "nearest_atoms": ["Mn 0.09 0.05 -0.96", "H -0.09 -0.05 0.96", "N -0.01 0.00 1.97", "N -0.05 1.93 -0.94", "N 1.65 -1.01 -0.94", "N -1.56 -0.90 -0.91", "Ga -1.65 -0.95 2.44", "Ga 0.00 1.89 2.41", "N 0.02 0.01 -3.39", "Ga 1.64 -0.95 2.41", "Ga -0.01 1.94 -2.92", "Ga 1.68 -0.98 -2.92"], "next_state_found": {"method": "HSE06", "higher_by_eV": {"HSE06": 0.15}, "net_spin_μB": 4, "structure": "One H lies between the sites, with 1 N at 1.03 Å. One Mn lies on a 4-fold site of Ga, with 4 N at 1.92 to 2.24 Å. Those two atoms are 3.27 Å apart. Its largest moments, in μB, are 3.86 on Mn."}}, {"method": "HSE06", "charge": 0, "stable_for_fermi_levels_eV": [1.08, 3.2], "net_spin_μB": 5, "structure": "One Mn lies 0.70 Å from a 4-fold site of Ga, with 1 H at 1.91 Å and 4 N at 2.00 to 2.46 Å. One H lies between the sites, with 1 N at 1.01 Å. Those two atoms are 1.91 Å apart. Its largest moments, in μB, are 4.38 on Mn and 0.12 on H.", "energy_eV": {"HSE06": -128.959}, "of_which_Kumagai_Oba_correction_eV": 0, "nearest_atoms": ["Mn 0.00 0.00 -0.95", "H 0.00 0.00 0.95", "N 0.00 0.00 1.96", "N -1.73 -1.00 -0.95", "N 1.73 -1.00 -0.95", "N 0.00 2.00 -0.95", "Ga 0.00 1.90 2.40", "Ga -1.65 -0.95 2.40", "Ga 1.65 -0.95 2.40", "N 0.00 0.00 -3.42"], "next_state_found": {"method": "HSE06", "higher_by_eV": {"HSE06": 0.03}, "net_spin_μB": 5, "structure": "One H lies between the sites, with 1 N at 1.02 Å. One Mn lies on a 4-fold site of Ga, with 4 N at 2.05 to 2.25 Å. Those two atoms are 3.27 Å apart. Its largest moments, in μB, are 4.56 on Mn."}}, {"method": "HSE06", "charge": -1, "stable_for_fermi_levels_eV": null, "net_spin_μB": 4, "structure": "One Mn lies on a 4-fold site of Ga, with 1 H at 1.55 Å and 4 N at 2.05 to 2.09 Å. One H lies between the sites, with 1 Mn at 1.55 Å, 2 Ga at 2.06 Å and 5 N at 2.18 to 2.38 Å. Those two atoms are 1.55 Å apart. Its largest moments, in μB, are 3.85 on Mn.", "energy_eV": {"HSE06": -125.71}, "of_which_Kumagai_Oba_correction_eV": 0.137}, {"method": "HSE06", "charge": -2, "stable_for_fermi_levels_eV": null, "net_spin_μB": 5, "structure": "One Mn lies on a 4-fold site of Ga, with 4 N at 2.07 to 2.09 Å and 1 H at 2.60 Å. One H lies between the sites, with 3 Ga at 1.83 to 1.84 Å. Those two atoms are 2.60 Å apart. Its largest moments, in μB, are 4.53 on Mn.", "energy_eV": {"HSE06": -121.879}, "of_which_Kumagai_Oba_correction_eV": 0.591}], "search": {"charges_tried": [-3, -2, -1, 0, 1, 2, 3, 4, 5], "r2SCAN_relaxations_in_the_small_cell": 558, "r2SCAN_relaxations_in_the_main_cell": 63, "HSE06_relaxations": 22}, "host_crystal": {"lattice": "relaxed in r²SCAN", "primitive_cell_Å": ["3.1830 0.0000 0.0000", "-1.5915 2.7566 0.0000", "0.0000 0.0000 5.1833"], "atoms_Å": ["Ga 0.0000 1.8377 0.0001", "Ga 1.5915 0.9189 2.5917", "N 0.0000 1.8377 1.9530", "N 1.5915 0.9189 4.5447"], "static_permittivity_in_r2SCAN_xx_yy_zz": [9.6, 9.6, 10.6], "supercells": {"small": {"atoms": 72, "nearest_image_Å": 9.9}, "main": {"atoms": 156, "nearest_image_Å": 12.6, "matrix": [[3, -1, 1], [-2, -3, 2], [1, -2, -2]], "k_point": [0.23, 0.27, 0.25]}, "large": {"atoms": 312, "nearest_image_Å": 16.4}}}, "run_times": ["search of many r²SCAN relaxations, four at a time, in the small cell, 12 runs (72 to 73 atoms): 753 to 2,802 s each on 16 vCPUs (AMD EPYC).", "r²SCAN relaxation, in the main cell, 64 runs: 49 to 606 s each on 8 vCPUs (AMD EPYC, Intel Xeon).", "HSE06 band edges, in the primitive cell (4 atoms): 11 s on 32 vCPUs (AMD EPYC).", "r²SCAN band edges, in the primitive cell, 2 runs (4 atoms): 6 to 9 s each on 32 vCPUs (AMD EPYC).", "HSE06 relaxation, in the main cell, 23 runs: 6 to 28 s each on one H100.", "r²SCAN relaxation, in the large cell: 58 s on 32 vCPUs (AMD EPYC).", "r²SCAN relaxation, in the large cell, 4 runs: 8 to 11 s each on one H100."]}